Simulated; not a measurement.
{"step": "CH3* → CH2* + H*", "covered_by": "CH3*, 7 in the cell, or 6.9 a nm²", "face": "Ru(0001)", "about": "Part of a network of reactions for the thermal atomic layer deposition of Ru on itself. The slab was cut from the crystal at rev-vdW-DF2's lattice (a = 2.711, c = 4.276 Å), and is 6.4 Å thick, with its lowest 50% of atoms held. In rev-vdW-DF2's tests of this slab with Cl, CO and an adatom, a finer k-mesh than the energies' moved an energy of adsorption by up to 0.01 eV (0.5%), a wider cell (where the site was the same) by 0.01 eV (0.6%), and more held layers by 0.07 eV (3.3%), where the percentages are of those energies' mean size.", "method": "Plane-wave PAW DFT in our DFT code. rev-vdW-DF2 made the structures and vibrations, from starts that learned potentials proposed, and r²SCAN+rVV10, optB88-vdW and RPBE are single points on those structures. optB88-vdW is close kin to rev-vdW-DF2, so their agreement shows little. RPBE has no dispersion, so it binds large fragments too weakly, to the slab and to each other. A star marks what is adsorbed. Energies are electronic, with no zero-point energy unless they say so. PET-MAD ran with D3 dispersion. The slab is Ru64, with its lowest 32 atoms held, in a cell of 1.02 nm² by 22.5 Å, with a dipole correction. Its k-mesh is 2×2 shifted for structures and 3×3 shifted for energies, which are extrapolated from a Gaussian smearing of 0.2 eV. Each energy had a search for lower electronic states. rev-vdW-DF2's also tested for a magnet, and the other methods have spin only where it found one. In a bond or a structure the slab's atoms are marked (s) and the layer's (l), and z is from the slab's highest atom under the layer alone. Atoms count as bonded within 1.22 times the sum of their covalent radii plus 0.1 Å, and hollows of different stacking aren't told apart. Wavenumbers are with the slab held still, so by the reduced mass the stretch of a bond to one of its atoms is too low, by up to about half where that atom is much the lighter. The layer is held still too, so the stretch of a heavy atom's bond to one of its light atoms can be several times too low. The layer's copies are spectators, and whatever the equation names is added to them. Every structure has that same count, which stay whole on the slab but are arranged anew, and its energy is taken against the layer alone, as its own search arranged it, which needn't be the lowest way. What is added can squeeze the spectators into the rest of a small cell, which can cost more than on a wide face at this coverage. Only a metal atom that is added, bare or in a complex, may bond to spectators, and not if one of its ligands is their like. Any other bond to one counts as another species, and so as another step. Whether such a layer would form, or last at a process's temperature, isn't tested here. Each reactant and product is at its lowest found, in a cell of its own with the whole layer.", "the_layer_alone_in_rev-vdW-DF2": {"copies_by_their_bonds": {"C to 3 Ru": 4, "C to 1 Ru": 2, "C to 2 Ru": 1}}, "search": "The learned potential PET-MAD began 18 scans and 40 guesses with the bonds half made, tried tops in 64 further arrangements of the spectators, and refined the lowest. DFT tried 3 of its lowest paths, and a lower one may exist. Moves between sites, of the spectators too, are taken to be faster than the step.", "known_errors": ["Against 15 barriers of small molecules on Ru, Rh, Ir and NiAl, derived from measurements (three are those of functionals that match molecular beams, one of them RPBE), the mean absolute error was 0.41 eV (46% of the mean size) in rev-vdW-DF2, 0.50 (55%) in r²SCAN+rVV10, 0.35 (39%) in optB88-vdW and 0.16 (18%) in RPBE. On average rev-vdW-DF2 put the 7 from the gas 0.56 eV (77%) too low, the 5 splittings on the surface 0.29 eV (31%) too low and the 3 recombinations 0.28 eV (22%) too high. In rev-vdW-DF2, 29 differences between them of over 0.2 eV (0.87 on average) were 58% off, and 86% had the right sign. So rev-vdW-DF2 missed our pass mark (0.2 eV and 25%, with differences under 50% off and 85% right in sign). RPBE met it. Trends between faces are barely tested. No measured case had a halogen, a precursor or a large ligand, or was on Mo or a silicide.", "That check is of clean faces. Among spectators only two values were checked, water's binding among O on Ru and CO's barrier to burning among O on Rh (with 0.44 of a layer, against the measured 0.5), and the mean absolute error was 0.18 eV (20% of the mean size) in rev-vdW-DF2, 0.33 (37%) in r²SCAN+rVV10, 0.18 (21%) in optB88-vdW and 0.27 (30%) in RPBE. These are too few for a pass.", "A lower arrangement may exist. A fragment that is no step's reactant has seldom had such a start.", "Of 161 random states and tops on covered faces, a search twice as long from another seed found one lower by over 0.1 eV for 29 (18%), by 1.12 eV at most, and only a higher one for 25. It found one for 1 of the 2 that had none.", "In 14 random cases with no spin in the narrower cells, VASP's r²SCAN+rVV10 gave the saddles' heights over their two ends within 0.008 eV of this program's on average (1.0% of their mean size), and 0.04 eV at worst."], "outcome": "The top is a saddle that was converged on DFT's forces, with a negative curvature along its mode. DFT relaxations from its two sides gave the structures before and after it. Those could stop at 0.05 eV/Å, so either may be a shelf and no true minimum.", "top_above_the_reactants_eV": {"covered": {"rev-vdW-DF2": 0.65, "r²SCAN+rVV10": 0.7, "optB88-vdW": 0.7, "RPBE": 0.7, "range": "0.05 eV, 7% of their mean size (0.05 eV without RPBE)"}, "clean": {"rev-vdW-DF2": 0.44, "r²SCAN+rVV10": 0.43, "optB88-vdW": 0.49, "RPBE": 0.48}}, "top_above_the_products_eV": {"covered": {"rev-vdW-DF2": 0.39, "r²SCAN+rVV10": 0.58, "optB88-vdW": 0.27, "RPBE": 0.26, "range": "0.32 eV, 85% of their mean size (0.31 eV without RPBE)"}, "clean": {"rev-vdW-DF2": 0.63, "r²SCAN+rVV10": 0.67, "optB88-vdW": 0.62, "RPBE": 0.6}}, "reaction_energy_eV": {"covered": {"rev-vdW-DF2": 0.26, "r²SCAN+rVV10": 0.12, "optB88-vdW": 0.43, "RPBE": 0.44, "range": "0.32 eV, 102% of their mean size (0.31 eV without RPBE)", "signs": "agree"}, "clean": {"rev-vdW-DF2": -0.19, "r²SCAN+rVV10": -0.24, "optB88-vdW": -0.13, "RPBE": -0.12}}, "rise_of_the_top_from_the_clean_face_eV": {"rev-vdW-DF2": 0.67, "r²SCAN+rVV10": 0.84, "optB88-vdW": 0.5, "RPBE": 0.71, "range": "0.34 eV, 50% of their mean size (0.34 eV without RPBE)", "signs": "agree"}, "rates": {"about": "By transition-state theory, at kT/h over the highest in free energy of the top and the two sides, with no tunnelling, diffusion or count of equivalent paths. Where two fragments meet, a constant is per site, and is to be multiplied by both coverages. The adsorbate's atoms vibrate harmonically on a rigid slab, with imaginary modes and those under 50 cm⁻¹ raised to that, which understates the entropy of what is loosely bound. They leave out the layer's own vibrations and the entropy of its arrangements.", "°C": [200, 300, 400], "forward": {"rev-vdW-DF2_zero_point_change_to_the_top_eV": -0.12, "rev-vdW-DF2_prefactor_over_the_top_at_300_°C_per_s": "5.9e+12", "log10_rate_constant_per_s": {"rev-vdW-DF2": [7.2, 8.2, 8.9], "r²SCAN+rVV10": [6.6, 7.7, 8.5], "optB88-vdW": [6.6, 7.7, 8.5], "RPBE": [6.6, 7.7, 8.5], "range": [0.6, 0.5, 0.4], "range_without_RPBE": [0.6, 0.5, 0.4]}}, "backward": {"rev-vdW-DF2_zero_point_change_to_the_top_eV": 0.0, "rev-vdW-DF2_prefactor_over_the_top_at_300_°C_per_s": "1.7e+13", "log10_rate_constant_per_s": {"rev-vdW-DF2": [9.1, 9.9, 10.4], "r²SCAN+rVV10": [7.0, 8.2, 9.0], "optB88-vdW": [10.3, 10.9, 11.3], "RPBE": [10.4, 10.9, 11.3], "range": [3.4, 2.7, 2.3], "range_without_RPBE": [3.3, 2.7, 2.3]}}}, "in_rev-vdW-DF2": {"apart": {"CH3*": "C to 3 Ru", "CH2*": "C to 3 Ru; H to 1 Ru", "H*": "H to 3 Ru"}, "along_the_path": {"before": {"eV_against_the_top_on_the_structures_mesh": -0.66, "parting_C1–H2_Å": 1.12, "bonded": "C to 3 Ru"}, "top": {"eV_against_the_top_on_the_structures_mesh": 0.0, "parting_C1–H2_Å": 1.72, "bonded": "C to 3 Ru; H to 1 Ru (×2)"}, "after": {"eV_against_the_top_on_the_structures_mesh": -0.38, "parting_C1–H2_Å": 3.03, "bonded": "C to 3 Ru; H to 3 Ru; H to 1 Ru"}}, "at_the_top": {"bonds_to_the_slab_Å": {"C1–Ru(s)": [2.08, 2.12, 2.28], "H2–Ru(s)": [1.64], "H3–Ru(s)": [1.97]}, "own_bonds_Å": {"C1–H3": 1.16, "C1–H4": 1.1}, "bader_charge_e": -0.4, "bader_charges_e": {"C1": -0.41, "H2": -0.05, "H3": -0.0, "H4": 0.06}, "work_function_eV": {"the_layer_alone": 4.08, "with_it": 4.37}, "wavenumbers_cm-1": "720i 253 351 478 522 552 750 888 1409 1916 2371 2953", "to_the_nearest_spectators_Å": ["H2–H(l) 2.14", "H2–H(l) 2.20", "H4–H(l) 2.33"], "structure_Å": "C1 0.00 0.00 1.47; H2 1.27 1.16 1.61; H3 -0.87 0.69 1.81; H4 0.29 -0.46 2.43; Ru(s) -0.10 -1.41 -0.06; Ru(s) -1.44 0.86 -0.07; Ru(s) 1.23 0.89 -0.01; H(l) 0.61 2.95 2.58; H(l) 3.10 0.38 2.56; H(l) 1.03 -2.66 2.51"}}, "run_times": ["a search for a fragment's layers with the learned potential PET-MAD (120 atoms): 2,572 s on 16 vCPUs (AMD EPYC).", "anneals by molecular dynamics, and relaxations with a learned potential, and not DFT (92 atoms): 92 s on one shared H100.", "relaxations with a learned potential, and not DFT (92 atoms): 1 s on one shared H100.", "rev-vdW-DF2 relaxation of a slab in our DFT code, 4 runs (92 atoms): 46 to 108 s each on 16 vCPUs (AMD EPYC).", "rev-vdW-DF2 single point on a slab in our DFT code, with a search for lower electronic states, 3 runs (92 to 96 atoms): 49 to 230 s each on 16 vCPUs (AMD EPYC, Intel Xeon).", "a search for a fragment's poses with the learned potential PET-MAD (68 atoms): 67 s on 16 vCPUs (AMD EPYC).", "a search for a step's saddles with the learned potential PET-MAD, 2 runs (68 to 96 atoms): 354 to 984 s each on 16 vCPUs (AMD EPYC).", "a search for a fragment's poses among spectators with the learned potential PET-MAD (96 atoms): 546 s on 16 vCPUs (Intel Xeon).", "rev-vdW-DF2 search for a saddle and its ends in our DFT code, with the learned potential PET-MAD choosing the steps (96 atoms): 1,151 s on 16 vCPUs (Intel Xeon).", "r²SCAN+rVV10 single point on a slab in our DFT code, with a search for lower electronic states, 2 runs (92 to 96 atoms): 120 to 193 s each on 16 vCPUs (AMD EPYC).", "optB88-vdW single point on a slab in our DFT code, with a search for lower electronic states, 2 runs (92 to 96 atoms): 42 to 83 s each on 16 vCPUs (AMD EPYC).", "RPBE single point on a slab in our DFT code, with a search for lower electronic states, 2 runs (92 to 96 atoms): 34 to 56 s each on 16 vCPUs (AMD EPYC).", "rev-vdW-DF2 force constants of an adsorbate by finite differences in our DFT code (96 atoms): 936 s on 16 vCPUs (Intel Xeon)."]}